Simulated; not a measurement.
{"material": "Pb(111) on C(111) (diamond structure)", "family": "metal films on covalent crystals", "design": {"metal": "Pb(111)", "substrate": "diamond(111)"}, "interface": "Pb(111) on C(111) (diamond structure)", "metal_structure": "fcc", "model": "A clean film on a clean face, at 0 K. It is strained to a common cell with at least six of its atoms to a layer, and never to a smaller one or a multiple of that, even where the two lattices match, so it usually meets the face at many different sites. The work of adhesion is the work to part them, or twice the metal's surface energy if that is less. The contact angle follows from it by the Young–Dupré equation.", "method": "r²SCAN+rVV10 with PAW, in the DFT code. The learned potential PET-MAD searched for the face's reconstruction and the film's placing, and DFT relaxed the lowest that it found, with the ceramic's lower half held and the film's outer layers rigid. There is no dipole correction. The ceramic's surface energy is for a slab 32 Å thick, with four times the layers of the one under the film and all its atoms free, by r²SCAN+rVV10, with its own PAW datasets and a smooth cutoff centred on 450 eV, with a dipole correction and 0.05 eV of smearing. A slab half as thick gives the same within 1%. Each material's crystal, the ceramic's surface energy and the metal's were calculated once beforehand, and aren't among this design's timed runs. The crystals are from the DFT code, and a surface energy whose method isn't given above is from the DFT code.", "check_against_measurements": {"summary": "This method failed its check. The work of adhesion was compared with published wetting, mostly read at second hand. Nearly all is of liquid drops, whose works were divided by 0.78, the median ratio of the liquids' measured tensions to the calculated surface energies. On 27 pairs, changes were 0.65 J/m² off, where 0.45 was allowed and predicting none gives 0.61, and the values were 0.7 J/m² too high on average, perhaps because the measured faces were oxidised. Changes of metal on one crystal were 0.44 off, against 0.70, and changes of crystal 0.92, against 0.36. The angle was not scored, and the height and the barrier are unchecked. Only six of the listed crystals were compared, and no film of Sb, Bi or a compound.", "properties": {}}, "known_limit": "The work to part is the strained film's, while the metal's surface energy is the unstrained one. The contact angle, the cap on the work of adhesion and any interface energy therefore mix the two, and may be biased where the strain changes the film's area by over 5%, as it does in this cell. The size of that bias wasn't calculated.", "caution": "Some of these results are doubtful; see the notes after them.", "work_of_adhesion_J_per_m2": 0.58, "work_to_part_J_per_m2": 0.58, "work_to_part_before_sides_relax_J_per_m2": 0.61, "work_to_part_by_PET_MAD_J_per_m2": 0.22, "given_back_as_sides_relax_J_per_m2": {"film": 0.02, "ceramic": 0.01}, "contact_angle_degrees": null, "metal_surface_energy_J_per_m2": 0.47, "ceramic_surface_energy_mean_of_both_faces_J_per_m2": 4.15, "first_layer_above_highest_ceramic_atom_angstrom": 3.02, "first_layer_to_nearest_ceramic_atom": {"Pb–C": {"least_angstrom": 2.91, "mean_angstrom": 3.26, "film_atoms": 8, "film_atoms_near_the_least": 5, "near_means_within_angstrom": 0.35}}, "in_the_top_angstrom_of_a_cell_of_the_bare_face": "4 C", "area_angstrom2": 76.7, "film_principal_strains": [-0.0499, -0.0499], "angle_as_laid_between_film_shortest_in_plane_bond_and_face_shortest_repeat_degrees": 19.1, "k_mesh": [4, 2, 1], "electron_barrier_with_HSE06_edges_eV": 3.78, "ceramic_HSE06_gap_on_its_mesh_eV": 5.33, "barrier_range_over_the_middle_atoms_eV": 0.26, "barrier_definition": "The bulk's HSE06 conduction edge, lined up on the electrostatic potential at the slab's middle atoms, less the slab's r²SCAN+rVV10 Fermi level. The range is the span of those atoms' line-ups. That span is between single sites of a thin, relaxed slab, and isn't the mean's error. In 173 test designs the innermost atoms alone moved the mean by at most about 0.25 eV.", "structure_relaxed_by_PET_MAD": {"cell_angstrom": [[6.29, 2.179, 0.0], [-3.774, 10.894, 0.0], [0.0, 0.0, 30.484]], "elements": ["C", "C", "C", "C", "C", "C", "C", "C", "C", "C", "C", "C", "C", "C", "C", "C", "C", "C", "C", "C", "C", "C", "C", "C", "C", "C", "C", "C", "C", "C", "C", "C", "C", "C", "C", "C", "C", "C", "C", "C", "C", "C", "C", "C", "C", "C", "C", "C", "C", "C", "C", "C", "C", "C", "C", "C", "C", "C", "C", "C", "C", "C", "C", "C", "C", "C", "C", "C", "C", "C", "C", "C", "C", "C", "C", "C", "C", "C", "C", "C", "C", "C", "C", "C", "C", "C", "C", "C", "C", "C", "C", "C", "C", "C", "C", "C", "C", "C", "C", "C", "C", "C", "C", "C", "C", "C", "C", "C", "C", "C", "C", "C", "Pb", "Pb", "Pb", "Pb", "Pb", "Pb", "Pb", "Pb", "Pb", "Pb", "Pb", "Pb", "Pb", "Pb", "Pb", "Pb", "Pb", "Pb", "Pb", "Pb", "Pb", "Pb", "Pb", "Pb", "Pb", "Pb", "Pb", "Pb", "Pb", "Pb", "Pb", "Pb"], "positions_angstrom": [[1.83, 7.659, 5.502], [3.088, 9.838, 5.502], [-1.944, 9.838, 5.502], [3.088, 1.123, 5.502], [4.346, 3.302, 5.502], [-0.686, 3.302, 5.502], [0.572, 5.48, 5.502], [-1.848, 5.425, 6.195], [-0.59, 7.604, 6.195], [0.668, 9.783, 6.195], [1.926, 11.962, 6.195], [0.668, 1.068, 6.195], [1.926, 3.247, 6.195], [3.184, 5.425, 6.195], [0.605, 6.915, 5.5], [1.863, 9.094, 5.5], [3.121, 11.272, 5.5], [-1.911, 11.272, 5.5], [3.121, 2.557, 5.5], [4.379, 4.736, 5.5], [-0.653, 4.736, 5.5], [3.016, 6.975, 6.2], [-2.016, 6.975, 6.2], [-0.758, 9.154, 6.2], [0.5, 11.333, 6.2], [5.532, 2.618, 6.2], [0.5, 2.618, 6.2], [1.758, 4.796, 6.2], [-0.063, 7.299, 7.734], [1.195, 9.478, 7.734], [2.453, 11.657, 7.734], [1.195, 0.762, 7.734], [2.453, 2.941, 7.734], [3.711, 5.12, 7.734], [-1.32, 5.12, 7.734], [2.553, 7.242, 7.754], [-2.479, 7.242, 7.754], [-1.221, 9.421, 7.754], [0.037, 11.6, 7.754], [5.069, 2.884, 7.754], [0.037, 2.884, 7.754], [1.295, 5.063, 7.754], [-1.258, 6.537, 8.259], [-0.0, 8.715, 8.259], [1.258, 10.894, 8.259], [0.0, 0.0, 8.259], [1.258, 2.179, 8.259], [2.516, 4.358, 8.259], [3.774, 6.537, 8.259], [1.258, 6.537, 8.259], [2.516, 8.715, 8.259], [-2.516, 8.715, 8.259], [-1.258, 10.894, 8.259], [3.774, 2.179, 8.259], [5.032, 4.358, 8.259], [-0.0, 4.358, 8.259], [-1.261, 6.539, 9.91], [-0.002, 8.717, 9.912], [1.256, 10.896, 9.911], [-0.003, 0.002, 9.909], [1.255, 2.181, 9.909], [2.514, 4.359, 9.91], [3.771, 6.538, 9.91], [1.25, 6.541, 9.743], [2.509, 8.72, 9.743], [-2.524, 8.721, 9.743], [-1.265, 10.899, 9.744], [3.766, 2.183, 9.744], [5.024, 4.363, 9.741], [-0.008, 4.363, 9.742], [1.312, 7.958, 10.315], [2.57, 10.137, 10.312], [-2.464, 10.139, 10.311], [2.568, 1.422, 10.312], [3.827, 3.6, 10.311], [-1.205, 3.601, 10.311], [0.052, 5.78, 10.31], [3.725, 8.017, 10.337], [-1.308, 8.019, 10.336], [-0.049, 10.197, 10.34], [1.209, 12.376, 10.337], [-0.051, 1.483, 10.335], [1.208, 3.662, 10.338], [2.467, 5.838, 10.336], [0.633, 8.354, 12.578], [1.905, 10.519, 12.616], [-3.138, 10.522, 12.582], [1.9, 1.822, 12.579], [3.15, 3.993, 12.568], [4.418, 6.161, 12.618], [-0.621, 6.168, 12.579], [3.24, 8.296, 11.864], [-1.794, 8.299, 11.862], [-0.534, 10.477, 11.869], [4.498, 1.764, 11.865], [-0.533, 1.762, 11.855], [0.721, 3.94, 11.862], [1.977, 6.119, 11.868], [-0.611, 7.619, 12.581], [0.647, 9.786, 12.58], [1.911, 11.978, 12.57], [0.642, 1.088, 12.603], [1.909, 3.254, 12.564], [3.158, 5.426, 12.567], [-1.869, 5.438, 12.582], [1.816, 7.666, 11.86], [3.074, 9.846, 11.85], [-1.958, 9.846, 11.858], [3.078, 1.131, 11.863], [4.335, 3.309, 11.854], [-0.703, 3.311, 11.85], [0.56, 5.486, 11.859], [2.363, 10.877, 15.261], [-1.841, 18.559, 16.239], [0.552, 16.424, 15.274], [0.046, 13.11, 16.222], [5.526, 12.04, 16.085], [1.344, 19.72, 15.296], [3.738, 17.473, 16.099], [3.141, 14.246, 15.279], [3.232, 12.495, 18.428], [-1.078, 20.169, 19.018], [1.369, 17.935, 18.397], [0.809, 14.724, 18.997], [0.127, 11.377, 19.096], [2.029, 21.178, 18.979], [-1.752, 16.83, 19.1], [3.918, 15.736, 19.028], [4.533, 13.918, 22.124], [3.904, 10.65, 22.124], [2.646, 19.365, 22.124], [2.017, 16.097, 22.124], [1.388, 12.829, 22.124], [0.759, 9.56, 22.124], [-0.499, 18.276, 22.124], [-1.128, 15.008, 22.124], [2.017, 11.013, 24.984], [-2.386, 18.639, 24.984], [0.13, 16.46, 24.984], [-0.499, 13.192, 24.984], [5.162, 12.102, 24.984], [0.759, 19.728, 24.984], [3.275, 17.55, 24.984], [2.646, 14.281, 24.984]]}, "structure_relaxed_by_DFT": {"cell_angstrom": [[6.29, 2.179, 0.0], [-3.774, 10.894, 0.0], [0.0, 0.0, 30.484]], "elements": ["C", "C", "C", "C", "C", "C", "C", "C", "C", "C", "C", "C", "C", "C", "C", "C", "C", "C", "C", "C", "C", "C", "C", "C", "C", "C", "C", "C", "C", "C", "C", "C", "C", "C", "C", "C", "C", "C", "C", "C", "C", "C", "C", "C", "C", "C", "C", "C", "C", "C", "C", "C", "C", "C", "C", "C", "C", "C", "C", "C", "C", "C", "C", "C", "C", "C", "C", "C", "C", "C", "C", "C", "C", "C", "C", "C", "C", "C", "C", "C", "C", "C", "C", "C", "C", "C", "C", "C", "C", "C", "C", "C", "C", "C", "C", "C", "C", "C", "C", "C", "C", "C", "C", "C", "C", "C", "C", "C", "C", "C", "C", "C", "Pb", "Pb", "Pb", "Pb", "Pb", "Pb", "Pb", "Pb", "Pb", "Pb", "Pb", "Pb", "Pb", "Pb", "Pb", "Pb", "Pb", "Pb", "Pb", "Pb", "Pb", "Pb", "Pb", "Pb", "Pb", "Pb", "Pb", "Pb", "Pb", "Pb", "Pb", "Pb"], "positions_angstrom": [[1.83, 7.659, 5.502], [3.088, 9.838, 5.502], [-1.944, 9.838, 5.502], [3.088, 1.123, 5.502], [4.346, 3.302, 5.502], [-0.686, 3.302, 5.502], [0.572, 5.48, 5.502], [-1.848, 5.425, 6.195], [-0.59, 7.604, 6.195], [0.668, 9.783, 6.195], [1.926, 11.962, 6.195], [0.668, 1.068, 6.195], [1.926, 3.247, 6.195], [3.184, 5.425, 6.195], [0.605, 6.915, 5.5], [1.863, 9.094, 5.5], [3.121, 11.272, 5.5], [-1.911, 11.272, 5.5], [3.121, 2.557, 5.5], [4.379, 4.736, 5.5], [-0.653, 4.736, 5.5], [3.016, 6.975, 6.2], [-2.016, 6.975, 6.2], [-0.758, 9.154, 6.2], [0.5, 11.333, 6.2], [5.532, 2.618, 6.2], [0.5, 2.618, 6.2], [1.758, 4.796, 6.2], [-0.063, 7.299, 7.734], [1.195, 9.478, 7.734], [2.453, 11.657, 7.734], [1.195, 0.762, 7.734], [2.453, 2.941, 7.734], [3.711, 5.12, 7.734], [-1.32, 5.12, 7.734], [2.553, 7.242, 7.754], [-2.479, 7.242, 7.754], [-1.221, 9.421, 7.754], [0.037, 11.6, 7.754], [5.069, 2.884, 7.754], [0.037, 2.884, 7.754], [1.295, 5.063, 7.754], [-1.258, 6.537, 8.259], [0.0, 8.715, 8.259], [1.258, 10.894, 8.259], [0.0, 0.0, 8.259], [1.258, 2.179, 8.259], [2.516, 4.358, 8.259], [3.774, 6.537, 8.259], [1.258, 6.537, 8.259], [2.516, 8.715, 8.259], [-2.516, 8.715, 8.259], [-1.258, 10.894, 8.259], [3.774, 2.179, 8.259], [5.032, 4.358, 8.259], [0.0, 4.358, 8.259], [-1.26, 6.538, 9.906], [-0.002, 8.716, 9.907], [1.256, 10.895, 9.907], [-0.002, 0.001, 9.906], [1.256, 2.18, 9.906], [2.514, 4.359, 9.906], [3.772, 6.538, 9.906], [1.252, 6.54, 9.74], [2.51, 8.719, 9.739], [-2.522, 8.719, 9.74], [-1.264, 10.898, 9.74], [3.768, 2.182, 9.74], [5.026, 4.361, 9.739], [-0.006, 4.362, 9.739], [1.315, 7.956, 10.315], [2.573, 10.135, 10.314], [-2.459, 10.136, 10.314], [2.572, 1.42, 10.314], [3.832, 3.598, 10.313], [-1.201, 3.598, 10.313], [0.056, 5.778, 10.314], [3.723, 8.018, 10.338], [-1.309, 8.019, 10.339], [-0.05, 10.197, 10.34], [1.208, 12.376, 10.338], [-0.05, 1.482, 10.339], [1.207, 3.661, 10.338], [2.466, 5.84, 10.338], [0.637, 8.346, 12.575], [1.894, 10.521, 12.573], [-3.142, 10.526, 12.564], [1.896, 1.82, 12.566], [3.152, 3.994, 12.559], [4.415, 6.17, 12.57], [-0.623, 6.171, 12.562], [3.246, 8.292, 11.857], [-1.786, 8.294, 11.859], [-0.528, 10.473, 11.862], [4.505, 1.759, 11.859], [-0.525, 1.758, 11.854], [0.73, 3.936, 11.856], [1.988, 6.114, 11.859], [-0.598, 7.607, 12.567], [0.66, 9.785, 12.569], [1.92, 11.97, 12.568], [0.652, 1.079, 12.592], [1.917, 3.252, 12.568], [3.174, 5.424, 12.564], [-1.857, 5.428, 12.566], [1.823, 7.662, 11.849], [3.081, 9.84, 11.849], [-1.951, 9.842, 11.852], [3.082, 1.127, 11.853], [4.341, 3.306, 11.848], [-0.692, 3.306, 11.847], [0.566, 5.483, 11.851], [2.215, 11.025, 15.534], [-2.157, 18.658, 15.632], [0.354, 16.474, 15.573], [-0.279, 13.206, 15.646], [5.363, 12.106, 15.732], [0.971, 19.738, 15.632], [3.486, 17.57, 15.692], [2.871, 14.292, 15.487], [3.384, 12.589, 18.552], [-1.029, 20.202, 18.48], [1.507, 18.027, 18.57], [0.861, 14.754, 18.497], [0.243, 11.5, 18.49], [2.121, 21.298, 18.577], [-1.643, 16.948, 18.492], [4.012, 15.855, 18.533], [4.686, 13.882, 21.621], [4.057, 10.614, 21.621], [2.799, 19.33, 21.621], [2.17, 16.061, 21.621], [1.541, 12.793, 21.621], [0.912, 9.525, 21.621], [-0.346, 18.24, 21.621], [-0.975, 14.972, 21.621], [2.17, 10.977, 24.481], [-2.233, 18.603, 24.481], [0.283, 16.425, 24.481], [-0.346, 13.156, 24.481], [5.315, 12.067, 24.481], [0.912, 19.693, 24.481], [3.428, 17.514, 24.481], [2.799, 14.246, 24.481]]}, "notes_on_the_results": {"warnings": ["The film lies on a thinner slab than the surface energy is for, and wasn't tried on a thicker one."], "why_null": "Values of contact_angle_degrees that aren't known to be sound are left out."}, "run_times": ["search of a film's placings with PET-MAD (144 atoms): 106 s on 16 vCPUs (Intel Xeon).", "r²SCAN+rVV10 relaxation of a slab, 5 runs (32 to 144 atoms): 73 to 718 s each on 16 vCPUs (Intel Xeon).", "r²SCAN+rVV10 relaxation of a joined cell (144 atoms): 84 s on 16 vCPUs (AMD EPYC).", "r²SCAN+rVV10 relaxation of a bare slab, 2 runs (112 atoms): 48 to 143 s each on 16 vCPUs (AMD EPYC, Intel Xeon).", "r²SCAN+rVV10 relaxation of a bare film in the DFT code, 2 runs (32 atoms): 40 to 160 s each on 16 vCPUs (AMD EPYC, Intel Xeon).", "r²SCAN+rVV10 single point of a crystal (2 atoms): 4 s on 16 vCPUs (AMD EPYC).", "HSE06 single point of a crystal (2 atoms): 4 s on 16 vCPUs (AMD EPYC).", "r²SCAN+rVV10 single point of a joined cell (144 atoms): 24 s on 16 vCPUs (AMD EPYC)."]}